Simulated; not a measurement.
{"formula": "Y2SeBr2", "space_group": "R-3m", "property": "orbital make-up of the electronic states", "method": {"name": "r²SCAN+rVV10, with Löwdin's projections of the states", "program": "our DFT code", "known_error": "In our tests on 61 crystals, our DFT code and VASP agreed within 0.05 eV on a centre and 1 point on a share nine times in ten, but another choice of orbitals often changes a share by 10 to 60% of itself, and typically moves a centre by 0.1 eV, or by 0.3 for an early metal's d and 0.7 for a metal's p."}, "notes": ["Our DFT code projects the states on free atoms' orbitals, made orthogonal by Löwdin's method, and our own script averages over energy, so counts and shares are approximate.", "A shell's centre is the mean energy of the middle 80% of its filled states, over all its element's atoms, and its marks are the means around their 10% and 90% points. Its count includes its share of the bonds, so a formally empty shell has one too.", "Energies are from the Fermi level, and states are counted down to −17 eV. A shell may have gaps between its marks, so its centre is a mean and needn't be a level. Weight in a distant band can pull a mark far out, and the centre too.", "Densities of states are of both spins, and are converged to about 5%, except beside narrow peaks and in dips. Those at the Fermi level are averaged over about 0.1 eV, so beside a steep edge they take in its tail.", "The rest of the states lies in shells that aren't named, such as most elements' outer s, or in no orbital, as between the atoms. Most metals' empty p shells aren't projected on, so their neighbours' counts and shares take in part of that weight.", "The d shell of Y is wide enough to take in part of the neighbours' states, so its weight in the filled states and at the Fermi level can be too high.", "These states are calculated without spin–orbit coupling, which would split Br 4p and Se 4p."], "caution": "The crystal's structure or ground state is in some doubt; see the notes after the results.", "values": {"filled_shells": {"Y 4d": {"electrons_per_atom": 2.1, "centre_eV": -3.77, "lower_mark_eV": null, "upper_mark_eV": -0.4}, "Se 4p": {"electrons_per_atom": 4.5, "centre_eV": -5.64, "lower_mark_eV": -6.8, "upper_mark_eV": -4.7}, "Br 4p": {"electrons_per_atom": 5.3, "centre_eV": -5.48, "lower_mark_eV": -6.5, "upper_mark_eV": -4.7}}, "states_at_the_fermi_level_per_eV_per_atom": 0.38, "mean_states_per_eV_per_atom_in_ranges_from_the_fermi_level": {"−1.5 to 0 eV": 0.26, "−0.3 to 0 eV": 0.21, "0 to 0.3 eV": 0.43, "0 to 1.5 eV": 0.44}, "shares_at_the_fermi_level_percent": {"Y 4d": 88, "Br 4p": 4, "Se 4p": 2, "the rest": 6}, "states_at_the_fermi_level_per_eV_per_atom_of_its_element": {"Y 4d": 0.82, "Se 4p": 0.04, "Br 4p": 0.04}}, "structure": {"cell": {"a": 4.044, "c": 29.082}, "sites": [["Y", "6c", 0, 0, 0.3859], ["Se", "3a", 0, 0, 0], ["Br", "6c", 0, 0, 0.2196]], "relaxed_in": "r²SCAN+rVV10", "starting_structure": "a calculated one from the Alexandria database"}, "ground_state": {"method": "r²SCAN+rVV10", "program": "our DFT code", "energy_above_hull_meV_per_atom": 0, "magnetic_order": "none"}, "repeats": [{"of": "the analysis of the shells", "report": ["Where the record gives no value, any figure that this repeat has for it isn't a value either.", "Our own script projected VASP's r²SCAN+rVV10 states of our DFT code's structure on free atoms' orbitals, made orthogonal by Löwdin's method, so counts and shares are approximate.", "Filled states per atom, of the shells that this analysis covers, with their centre, and in brackets their mean energies around the 10% and the 90% mark: Y 4d, 2.1 electrons at −3.74 eV (−8.55 to −0.40); Se 4p, 4.4 electrons at −5.63 eV (−6.76 to −4.71); Br 4p, 5.3 electrons at −5.50 eV (−6.49 to −4.74).", "Energies are from the Fermi level, and states are counted down to −17 eV. A shell may have gaps between its marks, and a little weight in a distant band can pull either one far out. The d shell of Y is wide enough to take in part of its neighbours' states, so its count can be too high."]}, {"of": "the analysis of the Fermi level", "report": ["Where the record gives no value, any figure that this repeat has for it isn't a value either.", "Our own script projected VASP's r²SCAN+rVV10 states of our DFT code's structure on free atoms' orbitals, made orthogonal by Löwdin's method, so counts and shares are approximate.", "States at the Fermi level, per eV and per atom of each element: Y 4d 0.806, Se 4p 0.039 and Br 4p 0.039. So the states there are 88% Y 4d, 2% Se 4p, 4% Br 4p and 6% in other orbitals. The d shell of Y is wide enough to take in part of its neighbours' states, so its share can be too high.", "All the states, of both spins, per eV and atom: 0.367 at the Fermi level. Below it they average 0.207 over 0.3 eV and 0.255 over 1.5 eV, and above it 0.432 and 0.443.", "Within 1.5 eV of the Fermi level, and averaged over about 0.1 eV, that density is highest (1.25) at the upper end of that range. It is lowest (0.17) at −0.20 eV."]}], "notes_on_the_results": {"notes": ["Part of Y 4d lies far down, among the s bands, which pull its lower mark down to −8.6 eV, so that isn't given as a value.", "Within 1.5 eV of the Fermi level the density of states, per eV and atom and averaged over about 0.1 eV, is highest (1.24) at the upper end of that range. Within 1.5 eV of the Fermi level it is lowest (0.17) at −0.20 eV.", "The remaining notes are on the crystal's structure and ground state.", "The crystal's relaxation moved far from the starting structure.", "The crystal's relaxation began in space group C2/m with 5 atoms in the primitive cell, and ended within 0.03 Å of the higher symmetry of space group R-3m."]}, "run_times": {"this_property": ["Our DFT code, r²SCAN+rVV10 single point with density of states (5 atoms, 10×10×10 k-mesh, 19×19×19 k-mesh for the density of states): 35 s on 16 vCPUs (Intel Xeon)."]}}